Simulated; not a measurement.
{"formula": "Na5Nd4Si4O16F", "space_group": "I-4", "property": "piezoelectric response", "method": {"name": "r²SCAN, from the Berry phases and stresses of strained cells, the Born charges and the vibrations at Γ, at 0 K", "program": "our DFT code", "known_error": "In our tests of r²SCAN on three crystals like wurtzite, d₃₃ was 2 to 20% from the measured one, and a soft crystal's coefficients, or those whose electrons' and atoms' parts largely cancel, can be much further off; none of those tests used our PAW files with 4f in the core."}, "notes": ["The coefficients are the independent ones of one domain, in Voigt's notation, with x along a and y in the plane of a and b. e is for a held strain, and d for a free crystal. Both change sign in the inverted crystal.", "The remaining notes are on the crystal's structure and ground state.", "Nd is calculated as trivalent, with its 4f electrons held in the core, so their moment and levels are left out. Its PAW file is pslibrary's, regenerated with an added f projector that was set by agreement with VASP.", "The gap in r²SCAN is usually too narrow, but the 4f levels that are left out, above all Pr's and Tb's, can really lie inside a wide gap, and make the real one narrower still."], "values": {"largest_longitudinal_e_C_per_m2": 0.13, "largest_longitudinal_d_pC_per_N": 1.7, "largest_shear_d_pC_per_N": 7.0, "size_of_hydrostatic_d_pC_per_N": 0.0, "largest_longitudinal_g_mV_m_per_N": 15.6, "largest_thickness_coupling_k2_percent": 0.1, "largest_shear_thickness_coupling_k2_percent": 0.5, "largest_clamped_film_e31f_C_per_m2": 0.27, "largest_harvesting_figure_GPa": 0.56, "e_C_per_m2": {"e14": -0.04, "e15": -0.03, "e31": -0.03, "e36": -0.26}, "d_pC_per_N": {"d14": -0.8, "d15": -0.6, "d31": -0.3, "d36": -7.0}, "elastic_constants_GPa": {"C11": 149, "C12": 83.3, "C13": 71.5, "C33": 166, "C44": 50.5, "C66": 36.9, "C16": 0.6}}, "structure": {"cell": {"a": 11.922, "c": 5.483}, "sites": [["Na", "2a", 0, 0, 0], ["Na", "8g", 0.0887, 0.3944, 0.4849], ["Nd", "8g", 0.1171, 0.8159, 0.4788], ["Si", "8g", 0.1016, 0.2476, 0.9905], ["O", "8g", 0.0362, 0.2155, 0.7396], ["O", "8g", 0.0464, 0.184, 0.2231], ["O", "8g", 0.106, 0.3835, 0.0293], ["O", "8g", 0.2021, 0.7697, 0.0532], ["F", "2b", 0, 0, 0.5]], "relaxed_in": "r²SCAN", "starting_structure": "a calculated one from the Materials Project"}, "ground_state": {"method": "r²SCAN", "program": "our DFT code", "energy_above_hull_meV_per_atom": 0, "magnetic_order_without_4f_moments": "none"}, "notes_on_the_results": {"notes": ["The longitudinal e is largest in size along (x, y, z) = (0.64, 0.50, 0.58), at −0.13 C/m². Of that, −0.02 comes from the electrons with the atoms held, and −0.11 from the atoms' shifts, to which the vibration at 100 cm⁻¹ (58% Na, 26% O and 13% Nd, by kinetic energy) gives −0.08.", "A plate's most nearly longitudinal thickness vibration has a coupling k² of up to 0.1%, with the plate's normal along (x, y, z) = (0.67, 0.52, 0.53). Along it, the static permittivity with the cell held is 12.0, and the stiffness against stretching is 162 GPa. A shear thickness vibration's k² is up to 0.5%, with the normal along (x, y, z) = (0.05, 0.77, 0.64). Its motion is along (x, y, z) = (1.00, −0.05, −0.02), with an e of 0.15 C/m² in size and a stiffness at zero field of 42.5 GPa. The static permittivity along that normal is 12.7.", "In a film that its substrate holds in the plane, the transverse coefficient e₃₁,f, which is the charge on its faces for a stretch in the plane, is up to 0.27 C/m² in size, with the film's normal along (x, y, z) = (0.38, 0.29, 0.88). With that normal, e₃₁,f is +0.27 C/m² for a stretch along (x, y, z) = (−0.67, 0.74, 0.04), against −0.15 for one across that. Of the +0.27, +0.03 comes from the electrons with the atoms held, and +0.24 from the atoms' shifts, to which the vibration at 100 cm⁻¹ (58% Na, 26% O and 13% Nd, by kinetic energy) gives +0.18. The harvesting figure e₃₁,f²/ε is up to 0.56 GPa, with the normal along (x, y, z) = (0.49, 0.37, 0.79), where e₃₁,f is 0.26 C/m² in size and the film's relative permittivity is 14.1.", "In size, the largest longitudinal d is 1.7 pC/N, along (x, y, z) = (0.64, 0.51, 0.58). The largest voltage coefficient g of a plate with electrodes on its faces, which is d over the free crystal's permittivity, both along its normal, is 15.6 mV m/N, along (x, y, z) = (0.67, 0.54, 0.52). The largest shear coefficient of any cut is 7.0 pC/N in size, with the field along c, and the shear in the plane normal to the field. The crystal isn't polar, so an equal pressure on all sides gives no polarisation."]}, "run_times": {"this_property": ["Our DFT code, r²SCAN DFPT Γ-point phonons, permittivity and Born charges with their ground state (30 atoms, 24 k-points): 16 min on 16 vCPUs (AMD EPYC).", "Our DFT code, r²SCAN single point with Berry-phase polarisation, 5 runs (30 atoms, 5×5×5 k-mesh): 10 to 52 s each on 16 vCPUs (AMD EPYC), summing to 2.6 min.", "Together these used 5.0 vCPU-hours."]}}